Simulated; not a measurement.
{"formula": "Cu3Au", "space_group": "Pm-3m", "property": "relaxed structure and ground state", "method": {"name": "revPBE+D3", "program": "dft", "in_general": "The crystal is relaxed with density functional theory in a plane-wave PAW code, using revPBE+D3, with spin. That is revPBE, a GGA functional, with the D3(BJ) correction for dispersion forces. DFT starts from a learned potential's guess (PET-MAD or PET-OMat) where that lies near the starting structure, and from the starting structure too where the guess goes far. A few collinear magnetic orders are tried wherever a moment survives, and the relaxation keeps the starting symmetry unless such an order lowers it. All this is at 0 K, for perfectly ordered crystals, without zero-point energy, spin–orbit coupling or a Hubbard U."}, "values": {"volume_Å3_per_atom": 12.55, "density_g_per_cm3": 12.82, "formation_energy_eV_per_atom": -0.024, "band_gap_eV": 0.0, "magnetic_order": "none"}, "structure": {"cell": {"a": 3.689}, "sites": [["Cu", "3c", 0, 0.5, 0.5], ["Au", "1a", 0, 0, 0]], "relaxed_in": "revPBE+D3", "starting_structure": "a measured one from the Crystallography Open Database", "before_relaxation": {"space_group": "Pm-3m", "cell": {"a": 3.74}, "sites": [["Cu", "3c", 0, 0.5, 0.5], ["Au", "1a", 0, 0, 0]]}}, "measured": ["Measured at an unlisted temperature: a = 3.740 Å (Crystal Structures, page 89, 1973; COD 9013496). The relaxed volume is 4.0% smaller."], "notes_on_the_results": {"notes": ["Relaxed Cu₃Au: space group Pm-3m, 4 atoms in the primitive cell, 12.55 Å³ per atom, 12.82 g/cm³", "Neighbours: Cu has 8 Cu at 2.61 Å and 4 Au at 2.61 Å [cuboctahedron]. Au has 12 Cu at 2.61 Å [cuboctahedron]. The shortest Au–Au distance is 3.69 Å.", "Formation energy: −0.024 eV per atom, from fcc Cu (space group Fm-3m) and fcc Au (space group Fm-3m).", "Magnetism: no moments. No lower state came from starting with parallel spins.", "Band gap (revPBE+D3): none, so it is a metal. The density of states at the Fermi level, averaged over about 0.1 eV, is 0.27 per eV per atom."]}, "run_times": {"this_calculation": ["revPBE+D3 single point, 4 runs (4 atoms): from 3 s (686 k-points, light settings) to 6 s (686 k-points, spin-polarised, light settings) on 4 vCPUs, summing to 16 s.", "revPBE+D3 relaxation, 2 runs (4 atoms): 9 s (686 k-points, 5 steps) and 27 s (4,394 k-points, 4 steps) on 4 vCPUs.", "revPBE+D3 single point with band energies (4 atoms, 864 k-points, bands at 176 k-points): 6 s on 4 vCPUs (AMD EPYC).", "s-dftd3, D3 dispersion energies at several volumes (4 atoms): 1 s on 4 vCPUs (AMD EPYC).", "Together these used 3.9 vCPU-minutes."]}}